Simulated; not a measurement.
{"formula": "U3Ni4Si4", "space_group": "Immm", "property": "surface energy and work function", "of": {"face": "(0 1 1)", "termination": "half a plane of U, with Ni at 0.38 Å and Si at 0.78 Å beneath it as cut"}, "method": {"name": "r²SCAN on a slab", "program": "dft", "known_error": "In our r²SCAN tests on four faces of Fe and Ni, work functions were 0.25 to 1.0 eV too low, and Fe's mean surface energy matched measurement; other magnets' are untested."}, "notes": ["The slab was started in the crystal's magnetic order, and no other was tried at the face.", "Its f electrons can settle in other orbitals than the crystal's, which isn't checked directly. In our tests that moved a metal's surface energy by about 0.1 J/m², and made an oxide's far too high.", "The surface stress is rough: in our test on one face of a metal, it went from 0.8 to 1.9 N/m with the mesh and the thickness.", "The moments are sizes, for each element's outermost atoms, however deep those lie. Each is within a sphere whose radius is about 0.4 of its atom's shortest bond, so a change in that bond at the face changes the value by that alone.", "The cut leaves half of one plane on each side, and a face that ends in a whole plane can have very different values.", "The cut breaks 17.2 U–Ni (2.96 to 3.13 Å), 17.2 U–Si (3.00 to 3.06 Å), 8.6 Ni–Si (2.26 to 2.34 Å) and 4.3 Ni–Ni (2.82 Å) bonds per nm², for the two new faces together.", "The slab is bare and stoichiometric. A learned potential (PET-OMat) chose its cut and starting positions, from which r²SCAN relaxed it. A reconstruction may have been missed, and no other thickness was tried.", "The values leave out spin–orbit coupling.", "The remaining notes are on the crystal's structure and ground state.", "A partly filled 5f shell has several states in r²SCAN, and a calculation can end in one that is up to 0.1 eV per atom above the lowest, with another gap and another ranking of the magnetic orders. In our tests, r²SCAN's volumes for metals with moments on uranium ran from 4% too small to 7% too large.", "DFT can miss strong correlation in the 5f bands of uranium, so the real states at the Fermi level may be quite different.", "r²SCAN can give a metal moments that are too large, or that the real one lacks, and can choose the wrong order."], "caution": "Some of these results are doubtful; see the notes after them.", "structure": {"cell": {"a": 3.981, "b": 3.995, "c": 22.959}, "sites": [["U", "2a", 0, 0, 0], ["U", "4j", 0.5, 0, 0.3497], ["Ni", "4i", 0, 0, 0.2493], ["Ni", "4j", 0.5, 0, 0.0978], ["Si", "4i", 0, 0, 0.4485], ["Si", "4j", 0.5, 0, 0.1979]], "relaxed_in": "r²SCAN", "starting_structure": "a calculated one from the Materials Project", "slab": {"atoms": 66, "thickness_A": 11.8, "surface_cell": {"a": 7.96, "b": 11.82, "gamma": 80.2}}}, "values": {"surface_energy_J_per_m2": 1.8, "work_function_eV": 3.38, "tensile_surface_stress_averaged_over_directions_N_per_m": 0.5, "outer_atoms_move_out_from_slab_middle_A": {"U": -0.18}, "moment_within_spheres_of_topmost_atoms_μB": {"U": 2.55}, "their_moment_within_spheres_in_the_crystal_μB": {"U": 2.12}}, "ground_state": {"method": "r²SCAN", "program": "dft", "energy_above_hull_meV_per_atom": 36, "magnetic_order": "antiferromagnetic"}, "notes_on_the_results": {"notes": ["Those differ slightly, which adds to the error of any difference between the runs, and can by itself fail a check.", "Another cut of this face gives 1.88 J/m², as the mean of its two sides.", "The remaining notes are on the crystal's structure and ground state.", "The ground state's moments on uranium are the spins alone, without the orbital moments that spin–orbit coupling brings. The real moments on uranium, and their order, may be quite different, and in many such metals they vanish.", "In its magnetic order, a distortion shifts atoms by up to 0.06 Å, which is averaged out in the structure that is given."]}, "run_times": {"this_property": ["The learned potential PET-OMat, first guess at the structure, which DFT may not use (22 atoms): 10 s on 4 vCPUs (AMD EPYC).", "The learned potential PET-OMat, screening and relaxations of candidate slabs, 4 runs: from 40 s (at most 96 atoms, 1 face) to 4.3 min (at most 96 atoms, 10 faces) on 16 vCPUs, summing to 10 min.", "r²SCAN relaxation in a fixed cell, with its SCF unconverged, 2 runs (66 atoms, 20 k-points, spin-polarised, cell with vacuum): 1.8 to 4.4 h each on 16 vCPUs (Intel Xeon).", "r²SCAN relaxation in a fixed cell, out of memory (66 atoms, 20 k-points, spin-polarised, cell with vacuum): 3 s on 32 vCPUs (Intel Xeon).", "r²SCAN relaxation in a fixed cell, 3 runs (spin-polarised, cell with vacuum): from 15 min (44 atoms, 25 k-points, 6 steps) to 26 min (66 atoms, 20 k-points, 6 steps) on 16 vCPUs, summing to 59 min.", "r²SCAN single point, with its SCF unconverged (44 atoms, 49 k-points, spin-polarised, cell with vacuum): 60 min on 16 vCPUs (Intel Xeon).", "r²SCAN single point (44 atoms, 49 k-points, spin-polarised, cell with vacuum): 2.8 h on 32 vCPUs (Intel Xeon).", "r²SCAN single point, 4 runs (spin-polarised): from 3.4 min (44 atoms, 294 k-points) to 42 min (66 atoms, 35 k-points, cell with vacuum) on 16 vCPUs, summing to 68 min.", "Together these used 240 vCPU-hours.", "These runs were for 4 cuts of its faces together."]}}